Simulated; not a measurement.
{"formula": "TlCoCrF6", "space_group": "Cm", "property": "orbital make-up of the electronic states", "method": {"name": "r²SCAN+U (U = 2.3 eV on Co and 1 eV on Cr), with Löwdin's projections of the states", "program": "our DFT code", "known_error": "In our tests on eleven compounds of Cr to Ni, VASP's U, which acts on other orbitals than our DFT code's, gave the d states 1 to 9 points more of the valence edge, in one made the lowest empty state another band's, and moved the d states' centre up by up to 0.4 eV and the anion's p down by up to 0.6 in the five where those were compared, while another choice of orbitals often changes a share by 10 to 60% of itself."}, "notes": ["Our DFT code projects the states on free atoms' orbitals, made orthogonal by Löwdin's method, and our own script averages over energy, so counts and shares are approximate.", "A shell's centre is the mean energy of the middle 80% of its filled states, over all its element's atoms, and its marks are the means around their 10% and 90% points. Its count includes its share of the bonds, so a formally empty shell has one too.", "What a shell has below the lowest energy that is counted, as in the 2s bands of N, O and F, is left out, so its count can be short.", "Energies are from the valence-band top, and states are counted down to −12 eV, or −17 for Tl 6s. A shell may have gaps between its marks, so its centre is a mean and needn't be a level. Weight in a distant band can pull a mark far out, and the centre too.", "The U lowers the filled states of the shell that it acts on and raises the empty ones, so these figures depend on its size.", "The shares of the highest filled and the lowest empty state are means over any states that are degenerate with them. Those within 0.3 eV can differ, since a flatter band nearby can outweigh that state.", "The rest of the states lies in shells that aren't named, such as most elements' outer s, or in no orbital, as between the atoms. Most metals' empty p shells aren't projected on, so their neighbours' counts and shares take in part of that weight.", "These states are calculated without spin–orbit coupling, which would split Tl 6p.", "The remaining notes are on the crystal's structure and ground state.", "In our tests on five chlorides and bromides, the gap in r²SCAN with a U was up to 1.5 eV too narrow. We have tested no fluoride, whose gap may be several eV too narrow.", "r²SCAN+U can choose the wrong magnetic order, or give one to a crystal that really has none.", "With a U, an order of the d orbitals can distort a crystal far more than it really does."], "caution": "The crystal's structure or ground state is in some doubt; see the notes after the results.", "structure": {"cell": {"a": 12.681, "b": 7.318, "c": 7.312, "beta": 125.04}, "sites": [["Tl", "2a", 0, 0, 0], ["Tl", "2a", 0.1884, 0, 0.6877], ["Co", "4b", 0.343, 0.2496, 0.4388], ["Cr", "2a", 0.5928, 0, 0.4441], ["Cr", "2a", 0.5934, 0, 0.9446], ["F", "2a", 0.2613, 0, 0.3819], ["F", "2a", 0.534, 0, 0.1355], ["F", "2a", 0.6522, 0, 0.7532], ["F", "2a", 0.9243, 0, 0.537], ["F", "4b", 0.2119, 0.3103, 0.1133], ["F", "4b", 0.2175, 0.3155, 0.5204], ["F", "4b", 0.4685, 0.1842, 0.7714], ["F", "4b", 0.474, 0.19, 0.3751]], "relaxed_in": "r²SCAN+U (U = 2.3 eV on Co and 1 eV on Cr)", "starting_structure": "a calculated one from the Alexandria database"}, "values": {"filled_shells": {"Tl 6s": {"electrons_per_atom": 1.9, "centre_eV": -3.28, "lower_mark_eV": -5.7, "upper_mark_eV": -2.0}, "Tl 6p": {"electrons_per_atom": 0.3, "centre_eV": -3.96, "lower_mark_eV": -5.7, "upper_mark_eV": -1.4}, "Co 3d": {"electrons_per_atom": 7.1, "centre_eV": -2.17, "lower_mark_eV": -5.6, "upper_mark_eV": -0.1}, "Cr 3d": {"electrons_per_atom": 3.8, "centre_eV": -2.69, "lower_mark_eV": -6.0, "upper_mark_eV": -0.7}, "F 2p": {"electrons_per_atom": 5.7, "centre_eV": -4.32, "lower_mark_eV": -6.0, "upper_mark_eV": -2.5}}, "shares_within_0.3_eV_of_the_valence_band_top_percent": {"Co 3d": 80, "F 2p": 13, "Cr 3d": 5, "the rest": 1}, "shares_within_0.3_eV_of_the_conduction_band_bottom_percent": {"Cr 3d": 78, "F 2p": 11, "Co 3d": 1, "the rest": 10}, "shares_of_the_highest_filled_state_percent": {"Co 3d": 73, "F 2p": 16, "Cr 3d": 9, "the rest": 1}, "shares_of_the_lowest_empty_state_percent": {"Cr 3d": 79, "F 2p": 10, "Co 3d": 1, "the rest": 10}}, "ground_state": {"method": "r²SCAN+U", "program": "our DFT code", "energy_above_hull_meV_per_atom": 6, "magnetic_order": "ferrimagnetic", "kind_of_order_is_decided_in_this_method": false}, "notes_on_the_results": {"notes": ["The remaining notes are on the crystal's structure and ground state.", "The crystal's structure is within 0.1 Å of space group Ima2.", "The crystal's relaxation began in space group Imma with 18 atoms in the primitive cell, and didn't keep that symmetry.", "The magnetic order is undecided, since the lowest states are too close to rank with confidence.", "The gap depends on the order: in r²SCAN+U and on the same k-points, another state, with a net moment of 3.0 μB per formula unit, has a gap that is 0.41 eV wider.", "The electrons with a U may settle in several states, and this is the lowest that a search found in this cell."]}, "run_times": {"this_property": ["Our DFT code, r²SCAN+U single point with density of states (36 atoms, 5×5×5 k-mesh, 10×10×10 k-mesh for the density of states, spin-polarised): 14 min on 16 vCPUs (AMD EPYC)."]}}